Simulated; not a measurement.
{"series": "Hyperfine couplings: single H atoms in oxygen vacancies in amorphous In–Zn oxide (In:Zn = 1:1)", "what_changes": "the site", "about": "These values are gathered from the members' own records, and the series may have further members that aren't given here. A pair of members is compared in the methods that have both. The methods disagree on it if two put it in opposite orders, each by more than any stated margin, and it's otherwise too close to tell if one is within that margin. Signs are counted likewise. A percentage is null where the mean size is within the margin. Agreement between methods doesn't show that they're right.", "quantities": [{"quantity": "the standard deviation of the whole ESR pattern at charge 0 (with one electron trapped on metals), in mT", "methods_and_checks": ["Plane-wave PAW DFT in VASP 6.6.1, with the potentials In_d, Ga_d_GW, Zn, O and H, at 450 eV, in a periodic amorphous cell of about 72 metal atoms, made self-consistent at the one k-point (¼, ¼, ¼). Each run begins with a rough one in PBEsol, which in a charged cell gives a BRMIX warning, as it starts from neutral atoms. Every run is a single point at a structure that r²SCAN relaxed in our DFT code, in a cell that a learned potential had quenched. A defect's structure is a minimum from a search about one site. It needn't be the lowest there, nor its charge the stable one. The cell has one defect for about 100 O, and a uniform background cancels any charge. Its O are matched to the perfect film's by the least movement, which also names any vacant site, and a distance from the defect is from the nearest of that site and its H. r²SCAN and LAK are meta-GGAs, and HSE06 is a screened hybrid. A hyperfine coupling, as ESR or ENDOR sees it, is between the cell's one unpaired electron and a nucleus, with the atoms at rest, scalar relativity and no spin–orbit coupling. It has an isotropic (Fermi contact) part and a dipolar one, and its principal values include both. The core's polarisation is included for O, and left out for the metals. The nuclear g-factors are 5.586 for ¹H, −0.758 for ¹⁷O, 1.231 for ¹¹⁵In, 1.344 for ⁶⁹Ga and 0.350 for ⁶⁷Zn, from PySCF's table. An atom's spin is that within its own sphere, so the atoms' spins add up to less than one, and H's small sphere holds only about 37% of a neutral H atom's. The spread is the share of the atoms over which the spin lies, by the participation ratio of their spins' sizes. The pattern's standard deviation is that in field of all the ESR lines together, resolved splittings included, from the couplings of all the cell's In, Ga and H, taken as those isotopes, over all directions, at a g of 2 and in a much greater field. It isn't one line's width, and where one nucleus gives most of it, ESR may see separate lines. In, Ga and Zn count as bonded to O within 2.65, 2.35 and 2.5 Å, and to H within 2.45, 2.2 and 2.25, and H to O within 1.3. Such a form is almost never the stable one, and many sites have none. Of about 2,100, 99% lay over the mean of the two neighbouring charges in HSE06, and a neutral H atom by 1.7 to 3.2 eV. In eight small radicals in r²SCAN, each element's largest principal values were on average within 3% of those of PySCF with all electrons. In another, whose spin lies in a p orbital of O, r²SCAN's isotropic part there was 50% too large, and HSE06's 4%. At a Zn with spin in its d shell, the core's term that is left out can exceed the isotropic coupling. In six defects' cells in r²SCAN, four k-points moved the largest isotropic coupling by at most 3%, though in three the gap closed, so a larger cell, which wasn't tried, might not hold the electron so. LAK's and HSE06's values are at r²SCAN's structure, and would differ at their own. No second code has repeated a film. Against the largest principal values at ten nuclei, of interstitial Zn in ZnSe, H in CaF₂, muonium in MgO and the radicals ZnH, GaO and InO, HSE06's median miss was 5%, with eight within 30%, which passes our bars of 15% and three quarters. r²SCAN's was 5%, and LAK's 6%. But the only Ga and In among them, in GaO and InO, were 46 and 68% too small in HSE06, 30 and 44% in r²SCAN, and 10 and 12% in LAK. We found no measured coupling of a vacancy, or in a film."], "members": [{"member": "cell 1, site 74"}, {"member": "cell 1, site 97", "note": "Its form is shallow in r²SCAN, and may ionise in a larger cell. Its form lies over another that a wider search found at its site.", "r²SCAN": 726.1, "LAK": 808.7, "HSE06": 769.5}, {"member": "cell 5, site 127", "note": "Its form is a separate and much higher structure."}, {"member": "cell 6, site 148", "note": "Its form is shallow in r²SCAN, and may ionise in a larger cell."}, {"member": "cell 6, site 82", "note": "Its form is shallow in r²SCAN, and may ionise in a larger cell."}, {"member": "cell 7, site 147", "note": "Its form is a separate and much higher structure."}]}, {"quantity": "¹H's isotropic coupling at an H that isn't a hydroxyl's at charge 0 (with one electron trapped on metals), in MHz", "methods_and_checks": ["Plane-wave PAW DFT in VASP 6.6.1, with the potentials In_d, Ga_d_GW, Zn, O and H, at 450 eV, in a periodic amorphous cell of about 72 metal atoms, made self-consistent at the one k-point (¼, ¼, ¼). Each run begins with a rough one in PBEsol, which in a charged cell gives a BRMIX warning, as it starts from neutral atoms. Every run is a single point at a structure that r²SCAN relaxed in our DFT code, in a cell that a learned potential had quenched. A defect's structure is a minimum from a search about one site. It needn't be the lowest there, nor its charge the stable one. The cell has one defect for about 100 O, and a uniform background cancels any charge. Its O are matched to the perfect film's by the least movement, which also names any vacant site, and a distance from the defect is from the nearest of that site and its H. r²SCAN and LAK are meta-GGAs, and HSE06 is a screened hybrid. A hyperfine coupling, as ESR or ENDOR sees it, is between the cell's one unpaired electron and a nucleus, with the atoms at rest, scalar relativity and no spin–orbit coupling. It has an isotropic (Fermi contact) part and a dipolar one, and its principal values include both. The core's polarisation is included for O, and left out for the metals. The nuclear g-factors are 5.586 for ¹H, −0.758 for ¹⁷O, 1.231 for ¹¹⁵In, 1.344 for ⁶⁹Ga and 0.350 for ⁶⁷Zn, from PySCF's table. An atom's spin is that within its own sphere, so the atoms' spins add up to less than one, and H's small sphere holds only about 37% of a neutral H atom's. The spread is the share of the atoms over which the spin lies, by the participation ratio of their spins' sizes. The pattern's standard deviation is that in field of all the ESR lines together, resolved splittings included, from the couplings of all the cell's In, Ga and H, taken as those isotopes, over all directions, at a g of 2 and in a much greater field. It isn't one line's width, and where one nucleus gives most of it, ESR may see separate lines. In, Ga and Zn count as bonded to O within 2.65, 2.35 and 2.5 Å, and to H within 2.45, 2.2 and 2.25, and H to O within 1.3. Such a form is almost never the stable one, and many sites have none. Of about 2,100, 99% lay over the mean of the two neighbouring charges in HSE06, and a neutral H atom by 1.7 to 3.2 eV. In eight small radicals in r²SCAN, each element's largest principal values were on average within 3% of those of PySCF with all electrons. In another, whose spin lies in a p orbital of O, r²SCAN's isotropic part there was 50% too large, and HSE06's 4%. At a Zn with spin in its d shell, the core's term that is left out can exceed the isotropic coupling. In six defects' cells in r²SCAN, four k-points moved the largest isotropic coupling by at most 3%, though in three the gap closed, so a larger cell, which wasn't tried, might not hold the electron so. LAK's and HSE06's values are at r²SCAN's structure, and would differ at their own. No second code has repeated a film. Against the largest principal values at ten nuclei, of interstitial Zn in ZnSe, H in CaF₂, muonium in MgO and the radicals ZnH, GaO and InO, HSE06's median miss was 5%, with eight within 30%, which passes our bars of 15% and three quarters. r²SCAN's was 5%, and LAK's 6%. But the only Ga and In among them, in GaO and InO, were 46 and 68% too small in HSE06, 30 and 44% in r²SCAN, and 10 and 12% in LAK. We found no measured coupling of a vacancy, or in a film."], "members": [{"note": "Its form is shallow in r²SCAN, and may ionise in a larger cell. Its form lies over another that a wider search found at its site.", "r²SCAN": 56.0, "LAK": 53.0, "HSE06": 47.0}, {"note": "Its form is a separate and much higher structure."}, {"note": "Its form is shallow in r²SCAN, and may ionise in a larger cell."}, {"note": "Its form is shallow in r²SCAN, and may ionise in a larger cell."}, {"note": "Its form is a separate and much higher structure."}]}, {"quantity": "¹¹⁵In's isotropic coupling at the metal with the most spin at charge 0 (with one electron trapped on metals), in MHz", "methods_and_checks": ["Plane-wave PAW DFT in VASP 6.6.1, with the potentials In_d, Ga_d_GW, Zn, O and H, at 450 eV, in a periodic amorphous cell of about 72 metal atoms, made self-consistent at the one k-point (¼, ¼, ¼). Each run begins with a rough one in PBEsol, which in a charged cell gives a BRMIX warning, as it starts from neutral atoms. Every run is a single point at a structure that r²SCAN relaxed in our DFT code, in a cell that a learned potential had quenched. A defect's structure is a minimum from a search about one site. It needn't be the lowest there, nor its charge the stable one. The cell has one defect for about 100 O, and a uniform background cancels any charge. Its O are matched to the perfect film's by the least movement, which also names any vacant site, and a distance from the defect is from the nearest of that site and its H. r²SCAN and LAK are meta-GGAs, and HSE06 is a screened hybrid. A hyperfine coupling, as ESR or ENDOR sees it, is between the cell's one unpaired electron and a nucleus, with the atoms at rest, scalar relativity and no spin–orbit coupling. It has an isotropic (Fermi contact) part and a dipolar one, and its principal values include both. The core's polarisation is included for O, and left out for the metals. The nuclear g-factors are 5.586 for ¹H, −0.758 for ¹⁷O, 1.231 for ¹¹⁵In, 1.344 for ⁶⁹Ga and 0.350 for ⁶⁷Zn, from PySCF's table. An atom's spin is that within its own sphere, so the atoms' spins add up to less than one, and H's small sphere holds only about 37% of a neutral H atom's. The spread is the share of the atoms over which the spin lies, by the participation ratio of their spins' sizes. The pattern's standard deviation is that in field of all the ESR lines together, resolved splittings included, from the couplings of all the cell's In, Ga and H, taken as those isotopes, over all directions, at a g of 2 and in a much greater field. It isn't one line's width, and where one nucleus gives most of it, ESR may see separate lines. In, Ga and Zn count as bonded to O within 2.65, 2.35 and 2.5 Å, and to H within 2.45, 2.2 and 2.25, and H to O within 1.3. Such a form is almost never the stable one, and many sites have none. Of about 2,100, 99% lay over the mean of the two neighbouring charges in HSE06, and a neutral H atom by 1.7 to 3.2 eV. In eight small radicals in r²SCAN, each element's largest principal values were on average within 3% of those of PySCF with all electrons. In another, whose spin lies in a p orbital of O, r²SCAN's isotropic part there was 50% too large, and HSE06's 4%. At a Zn with spin in its d shell, the core's term that is left out can exceed the isotropic coupling. In six defects' cells in r²SCAN, four k-points moved the largest isotropic coupling by at most 3%, though in three the gap closed, so a larger cell, which wasn't tried, might not hold the electron so. LAK's and HSE06's values are at r²SCAN's structure, and would differ at their own. No second code has repeated a film. Against the largest principal values at ten nuclei, of interstitial Zn in ZnSe, H in CaF₂, muonium in MgO and the radicals ZnH, GaO and InO, HSE06's median miss was 5%, with eight within 30%, which passes our bars of 15% and three quarters. r²SCAN's was 5%, and LAK's 6%. But the only Ga and In among them, in GaO and InO, were 46 and 68% too small in HSE06, 30 and 44% in r²SCAN, and 10 and 12% in LAK. We found no measured coupling of a vacancy, or in a film."], "members": [{"member": "cell 1, site 74, In 10 (3 O and 1 H)"}, {"member": "cell 1, site 97, In 21 (3 O)", "note": "Its form is shallow in r²SCAN, and may ionise in a larger cell. Its form lies over another that a wider search found at its site.", "r²SCAN": 7072.0, "LAK": 7878.0, "HSE06": 7496.0}, {"note": "Its form is shallow in r²SCAN, and may ionise in a larger cell."}, {"member": "cell 6, site 82, In 28 (4 O)", "note": "Its form is shallow in r²SCAN, and may ionise in a larger cell."}, {"note": "Its form is a separate and much higher structure."}]}]}